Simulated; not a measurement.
{"formula": "YFe2I8", "space_group": "C2/m", "property": "magnetic ground state among collinear orders", "method": {"name": "r²SCAN+U+rVV10 (U = 2.5 eV on Fe)", "program": "dft", "known_error": "On oxides and halides with a U in our tests, it told rightly whether a magnet has a net moment or is an antiferromagnet in 158 of 184, missed measured ordered moments by 0.3 μB on average, and gave an order to 10 of 11 that really have none. Its competing phases and elements may have used any of our builds. Put on one zero, their energies agreed within 0.13 meV per atom in nine of ten, but about one magnetic run in fifty ended in another state."}, "notes": ["The moments are spins alone, and a site's is that within a sphere whose radius is about 0.4 of its atom's shortest bond.", "A label such as I1 counts that element's sites, in the structure's order.", "The values with spin–orbit coupling rest on a further run, with no atom moved and the spins started along c. All the others leave it out.", "In our tests on five chlorides and bromides, the gap in r²SCAN with a U was up to 1.5 eV too narrow."], "caution": "Some of these results are doubtful; see the notes after them.", "structure": {"cell": {"a": 10.697, "b": 11.458, "c": 10.171, "beta": 124.05}, "sites": [["Y", "2a", 0, 0, 0], ["Fe", "4i", 0.0206, 0, 0.6501], ["I", "4i", 0.2459, 0, 0.6161], ["I", "4i", 0.3209, 0, 0.2551], ["I", "8j", 0.0495, 0.1857, 0.8117]], "relaxed_in": "r²SCAN+U+rVV10 (U = 2.5 eV on Fe)", "starting_structure": "a calculated one from the Alexandria database"}, "values": {"magnetic_order": "antiferromagnetic", "kind_of_order_is_decided_in_this_method": true, "net_moment_μB_per_formula_unit": 0.0, "site_moments_μB": {"Fe": [3.7, -3.7], "I1": [0.16, -0.16], "I3": [0.08, -0.08]}, "with_spin_orbit": {"sizes_of_spin_moments_μB": {"Fe": 3.68, "I": {"from": 0.01, "to": 0.16}}}, "without_it_on_the_same_k_points": {"sizes_of_spin_moments_μB": {"Fe": 3.7, "I": {"from": 0.0, "to": 0.16}}}, "list_of_orders": [{"order": "the ground state's order (spins opposed in none of the Fe–Fe pairs at 2.84 Å, all at 7.39 Å and all at 7.49 Å)", "energy_meV_per_magnetic_atom": -6.0}, {"order": "spins opposed in none of the Fe–Fe pairs at 2.84 Å, all at 7.39 Å and half at 7.49 Å", "energy_meV_per_magnetic_atom": -5.6}, {"order": "spins opposed in none of the Fe–Fe pairs at 2.84 Å, all at 7.39 Å and none at 7.49 Å", "energy_meV_per_magnetic_atom": -4.9}, {"order": "spins opposed in none of the Fe–Fe pairs at 2.84 Å, none at 7.39 Å and all at 7.49 Å", "energy_meV_per_magnetic_atom": -3.8}, {"order": "parallel spins", "energy_meV_per_magnetic_atom": 0}, {"order": "spins opposed in all of the Fe–Fe pairs at 2.84 Å, all at 7.39 Å and all at 7.49 Å", "energy_meV_per_magnetic_atom": 111}]}, "ground_state": {"method": "r²SCAN+U+rVV10", "program": "dft", "energy_above_hull_meV_per_atom": 151}, "notes_on_the_results": {"notes": ["By their coarse meshes of k-points, the list's energies can be several meV off.", "The crystal's relaxation moved far from the starting structure.", "Spins are parallel out to 2.83 Å, and opposed in all of the Fe–Fe pairs at 7.37 Å and in all at 7.47 Å.", "This is the lowest state found from 18 collinear starts. The list's distances and energies, per Fe, are from rougher runs with fewer k-points, on the structure relaxed from parallel spins. With the two compared states relaxed and with the full k-points, this state lies 6.2 meV per Fe below parallel spins. The list leaves out further states, from −2.0 up.", "The electrons with a U may settle in several states, and this is the lowest that a search found in this cell.", "The ground state's band edges weren't searched for again with spin–orbit coupling, so its gap with that may be too wide."]}}